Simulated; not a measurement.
{"formula": "DySe", "space_group": "Fm-3m", "property": "relaxed structure and formation energy", "method": {"name": "r²SCAN", "program": "our DFT code", "known_error": "On compounds of trivalent lanthanides with 4f in the core in our tests, it missed measured volumes by 1.5% and five formation enthalpies by 0.1 eV per atom on average. Its competing phases and elements may have used any of our builds. Put on one zero, their energies agreed within 0.13 meV per atom in nine of ten, but about one magnetic run in fifty ended in another state."}, "notes": ["A learned potential took the relaxation's first steps, and DFT finished it. No distortion of lower symmetry was looked for, except any that an order of spins or orbitals brings, so the crystal may be unstable against one.", "The hull is built from a list of measured and predicted phases of these elements, in the same method. Most of those were relaxed by a learned potential and then loosely by DFT, which in a few left the potential's cell as it was.", "The states at the Fermi level are averaged over about 0.1 eV.", "Dy is calculated as trivalent, with its 4f electrons held in the core, so their moment and levels are left out. Its PAW file is pslibrary's, regenerated with an added f projector that was set by agreement with VASP."], "structure": {"cell": {"a": 5.732}, "sites": [["Dy", "4a", 0, 0, 0], ["Se", "4b", 0.5, 0.5, 0.5]], "relaxed_in": "r²SCAN", "before_relaxation": {"source": "a calculated one from the Materials Project", "space_group": "Fm-3m", "cell": {"a": 5.74}, "sites": [["Dy", "4a", 0, 0, 0], ["Se", "4b", 0.5, 0.5, 0.5]]}}, "values": {"formation_energy_eV_per_atom": -2.009, "energy_above_hull_meV_per_atom": 0, "band_gap_eV": 0.0, "states_at_fermi_level_per_eV_per_atom": 0.47, "unenhanced_sommerfeld_coefficient_mJ_per_K2_per_mol_of_atoms": 1.1, "density_g_per_cm3": 8.52, "volume_Å3_per_atom": 23.54, "magnetic_order_without_4f_moments": "none", "dimensions_of_bonding": 3, "is_polar": false, "nearest_neighbours_Å": {"Dy–Se": 2.87}, "neighbours": {"Dy": "6 Se at 2.87 Å [DySe₆ octahedron]", "Se": "6 Dy at 2.87 Å"}, "lowest_mixture_of_other_formulas": [{"formula": "Dy5Se6", "space_group": "C2/m", "share_of_atoms": 0.5, "formation_energy_eV_per_atom": -2.144, "structure_is_from": "Alexandria"}, {"formula": "Dy6Se5", "space_group": "C2/m", "share_of_atoms": 0.5, "formation_energy_eV_per_atom": -1.812, "structure_is_from": "Alexandria"}], "energy_above_that_mixture_meV_per_atom": -31}, "notes_on_the_results": {"notes": ["Through its 6 Se, Dy shares edges with 12 Dy, and corners with 6 Dy (Dy–Se–Dy 180°).", "The formation energy is relative to hcp Dy (with weak ferromagnetic 5d moments in r²SCAN; another order or stacking of that metal may lie slightly lower) and trigonal Se.", "Another structure of this formula, one from OQMD in space group P6_3/mmc, lies 3 meV per atom below the crystal, which counts as a tie, and has nearly the same volume.", "The relaxed crystal is itself among the listed phases, one from the Materials Project, and the Materials Project or the COD lists a sample in its space group.", "Formation energies here have false steps from one lanthanide to the next. The energy above the hull mostly cancels these steps. These calculations overstate the lanthanides' contraction.", "No lower state came from starting with parallel spins.", "In r²SCAN the crystal came out without moments, but a metal with much Dy can have a lower state with weak 5d moments, as the element has. Its formation energy, and any height above the hull, would then be slightly too high."]}, "run_times": {"relaxation_and_ground_state": ["Our DFT code, r²SCAN single point, 4 runs (2 atoms): from 4 s (6×6×6 k-mesh, spin-polarised) to 6 s (11×11×11 k-mesh, spin-polarised, light settings) on 4 vCPUs, summing to 21 s.", "Our DFT code, r²SCAN relaxation, 2 runs (2 atoms, 5 steps): 9 s (2,000 k-points) and 11 s (16×16×16 k-mesh) on 4 vCPUs.", "Our DFT code, r²SCAN single point with band energies (2 atoms, 1,024 k-points, bands at 145 k-points): 7 s on 4 vCPUs (Intel Xeon).", "Together these used 3.2 vCPU-minutes."]}}